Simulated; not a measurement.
{"formula": "Y9In3C2", "space_group": "P-3m1", "property": "optical response and colour of a metal", "method": {"name": "r²SCAN", "program": "dft", "known_error": "In our tests on 21 metals, its reflectance near 633 nm missed the measured one by 4 percentage points in the median, but by 19 to 28 in copper, TiN and AuAl₂, and in an earlier test by 38 in VN."}, "notes": ["The spectrum is that of independent particles, without local fields or spin–orbit coupling. The free electrons' damping isn't calculated, but taken as 0.1 eV. The transitions between bands are smeared by 0.1 eV, and their lifetimes, which would smooth peaks and dips, are left out.", "A reflectance is a flat surface's at normal incidence, and the colour is that of its mirror reflection in daylight. They and ε are means over polarisations. The film is free-standing and has that mean ε, and the sunlight is AM1.5G. The sphere is far smaller than the wavelength, and a value for a range is a mean over photon energy. The dip is the lowest clear local minimum from 390 to 750 nm, and its place is only rough.", "The lowest plasmon is taken as the first energy at which ε₁ rises through zero with an ε₂ under 2, or under 5 if that zero is sharp. The strongest peak of energy loss can lie far higher. Over 8 eV ε₁ often grazes zero, so the plasmon can be many eV wide, and another zero could have counted. Its energy hasn't been tested against measurement."], "structure": {"cell": {"a": 6.94, "c": 8.508}, "sites": [["Y", "3e", 0.5, 0, 0], ["Y", "6i", 0.1704, 0.8296, 0.3287], ["In", "1a", 0, 0, 0], ["In", "2d", "1/3", "2/3", 0.6663], ["C", "2d", "1/3", "2/3", 0.1718]], "relaxed_in": "r²SCAN", "starting_structure": "a calculated one from the Alexandria database"}, "values": {"unscreened_plasma_energy_of_free_electrons_eV": 1.95, "least_unscreened_plasma_energy_over_polarisations_eV": 1.51, "polarisation_of_plasmon_and_onset": "across c", "lowest_plasmon_eV": 13.15, "interband_onset_eV": null, "reflectance_percent": {"450 nm": 48, "550 nm": 44, "633 nm": 47, "650 nm": 47}, "permittivity_at_633_nm": {"ε1": 4.5, "ε2": 17}, "dip_in_reflectance": {"wavelength_nm": 520, "reflectance_percent": 41}, "interband_ε2": {"0.5 eV": 23, "0.75 eV": 15, "1 eV": 19, "1.25 eV": 22, "1.5 eV": 19, "2 eV": 17, "3 eV": 13, "5 eV": 8.8}, "colour_CIELAB": {"L*": 73, "a*": 6, "b*": -2, "C*": 6}, "sunlight_absorbed_by_an_opaque_piece_percent": 53, "daylight_through_a_10_nm_film_percent": 31, "width_of_hyperbolic_range_eV": 0.0, "absorption_of_a_small_sphere_in_water_um2_per_um3": {"400 to 700 nm": 15, "700 to 1350 nm": 5.0}, "mean_interband_ε2_from_800_to_2500_nm": 19}, "ground_state": {"method": "r²SCAN", "program": "dft", "energy_above_hull_meV_per_atom": 1, "magnetic_order": "none"}, "notes_on_the_results": {"notes": ["The free electrons' plasma energy is 1.95 eV (2.1 across c and 1.5 along c). The plasmon is given for light polarised across c, where the crystal conducts best. That polarisation's ε₁ first rises through zero at 0.39 eV, but with an ε₂ of 29 that is too damped to count as a plasmon. The lowest zero that is sharp, or has little loss, is the plasmon at 13.15 eV.", "Up to 8 eV, the mean ε₂ of the transitions between bands has local peaks of 23 at 1.2 eV, 17 at 2.8 eV and 11 at 4.5 eV. For light polarised across c, the ε₂ of the transitions between bands is already over 1 at 0.3 eV, the lowest energy that is looked at, so no onset is given. A clear window, in which it stays under 1 just above the plasmon, is looked for only where the plasmon lies under 5 eV.", "At 633 nm, depending on the polarisation, it reflects 46% across c and 49% along c, a contrast of 3 points.", "Between 0.5 and 5 eV, a small sphere of it in water absorbs with its most prominent peak at 3.76 eV, where its cross-section for each volume is 45 μm² per μm³ and ε is −1.6 + 7.3i for the polarisation that absorbs most. By 5 eV that cross-section has risen further, to 60. The sphere's plasmon needs ε₁ near −3.5 and a small ε₂.", "From 3.70 eV to 3.88 eV, ε₁ is negative for one polarisation and positive for another, and that is the widest of several such stretches. But to count as hyperbolic it has to be larger in size than ε₂ in both, and no such range is 0.05 eV wide. Within that stretch it comes nearest at 3.82 eV, where ε is 1.1 + 7.8i across c and −0.92 + 6.6i along c."]}, "run_times": {"this_property": ["r²SCAN single point with independent-particle optics (14 atoms, 240 k-points, 217 bands, k·p interpolation between the k-points): 2.6 min on 4 vCPUs (AMD EPYC)."]}}